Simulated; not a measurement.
{"formula": "CaMoO3", "space_group": "P2_1/c", "property": "dielectric response", "method": {"name": "r²SCAN+U (U = 2.7 eV on Mo) finite displacements for the vibrations and the Born charges, by forces and Berry phases, and HSE06 perturbation theory for the electronic permittivity, at 0 K, in its magnetic order", "program": "dft", "known_error": "In our tests of this method on magnetic insulators in which HSE06 gave a value, most of them with a U, the electronic permittivity was typically 5% from the measured one (12 crystals, whose mean errors reached 10%), and the static one typically 7% (15, many measured at room temperature, whose mean errors reached 21%), but no tested crystal had a moment on a 4d or 5d metal."}, "notes": ["Perturbation theory here doesn't take r²SCAN with spin, so the electronic permittivity is HSE06's, on the same structure.", "The indices and the reflectance, at normal incidence, hold well below the gap and above the vibrations, and the polarisability is by Clausius and Mossotti's relation. A single permittivity is a mean over directions, and the single index and the reflectance follow from the mean electronic permittivity. The principal indices are listed lowest first, and the birefringence is their spread.", "Tensors have x along a and y in the plane of a and b, and a Born tensor is that of the atom at its site's listed position, with a row for each direction of the field. An element's sites are numbered in the structure's order.", "The listed frequencies are harmonic, at Γ and transverse, with each degenerate set given once. Stability away from Γ wasn't calculated.", "The remaining notes are on the crystal's structure and ground state.", "The gap in r²SCAN+U may be too narrow, but a U on Mo or W can also open a gap in a crystal that is really a metal.", "r²SCAN+U can choose the wrong magnetic order, or give one to a crystal that really has none."], "caution": "Some of these results are doubtful; see the notes after them.", "structure": {"cell": {"a": 7.711, "b": 5.466, "c": 5.692, "beta": 89.97}, "sites": [["Ca", "4e", 0.2502, 0.0164, 0.4458], ["Mo", "2a", 0, 0, 0], ["Mo", "2b", 0.5, 0, 0], ["O", "4e", 0.0486, 0.2037, 0.6957], ["O", "4e", 0.2503, 0.5951, 0.5308], ["O", "4e", 0.4482, 0.1933, 0.709]], "relaxed_in": "r²SCAN+U (U = 2.7 eV on Mo)", "starting_structure": "a calculated one from the Alexandria database"}, "values": {"static_permittivity": 23.1, "electronic_permittivity": 7.06, "ionic_permittivity": 16.0, "refractive_index": 2.66, "principal_refractive_indices": [2.462, 2.491, 2.986], "birefringence": 0.524, "reflectance_below_the_gap": 0.205, "electronic_polarisability_Å3_per_formula_unit": 9.58, "static_permittivity_tensor": [[31.3, 0, 0.4], [0, 19.0, 0], [0.4, 0, 19.0]], "electronic_permittivity_tensor": [[8.91, 0, 0], [0, 6.06, 0], [0, 0, 6.21]], "born_charges_e": [{"site": "Ca", "mean": 2.49, "tensor": [[2.47, -0.04, -0.04], [0.01, 2.51, 0.14], [0.04, 0.22, 2.48]]}, {"site": "Mo1", "mean": 5.72, "tensor": [[6.32, -0.91, -0.05], [0.48, 5.72, 0.33], [0.47, 1.24, 5.11]]}, {"site": "Mo2", "mean": 5.67, "tensor": [[6.11, 0.67, -0.76], [-0.45, 4.96, -1.3], [0.42, -0.36, 5.94]]}, {"site": "O1", "mean": -2.65, "tensor": [[-1.75, -0.08, 0.04], [0.13, -3.18, 1.5], [-0.08, 1.6, -3.03]]}, {"site": "O2", "mean": -2.84, "tensor": [[-5.19, -0.04, 0.55], [0.04, -1.77, -0.02], [-0.06, 0.13, -1.56]]}, {"site": "O3", "mean": -2.69, "tensor": [[-1.74, -0.12, -0.15], [0.2, -2.9, 1.69], [-0.34, 1.5, -3.42]]}], "infrared_active_frequencies_cm-1": [111, 128, 151, 156, 158, 172, 176, 203, 219, 240, 252, 262, 280, 280, 286, 296, 306, 310, 326, 348, 362, 369, 371, 397, 422, 427, 478, 505, 513, 523, 531, 534, 543], "permittivity_that_each_adds": [0.0, 1.05, 0.38, 0.0, 0.11, 0.04, 1.22, 0.95, 0.62, 0.06, 0.0, 2.44, 0.72, 0.0, 0.35, 0.31, 0.5, 0.03, 0.02, 1.34, 0.18, 0.78, 0.86, 0.67, 0.21, 0.03, 0.01, 0.1, 0.12, 1.09, 0.19, 0.58, 1.1], "other_optical_frequencies_cm-1": [160, 162, 169, 181, 194, 213, 225, 238, 252, 278, 284, 332, 345, 359, 387, 418, 420, 432, 616, 628, 634, 718, 740, 744], "highest_polar_longitudinal_frequency_cm-1": 717}, "ground_state": {"method": "r²SCAN+U", "program": "dft", "energy_above_hull_meV_per_atom": 0, "magnetic_order": "antiferromagnetic"}, "notes_on_the_results": {"notes": ["Of the 16.0 that the ions add to the mean permittivity, 2.44 comes from the vibration at 262 cm⁻¹ (kinetic energy 55% O and 43% Mo) and 1.34 from that at 348 cm⁻¹ (63% O and 36% Mo). The lowest vibration that adds 0.1 or more is at 128 cm⁻¹ (65% Mo and 28% O), and adds 1.05. The polar vibrations' mean frequency, weighted by what each adds and taken over inverse squares, is 247 cm⁻¹.", "The lowest optical vibration's kinetic energy is 49% Mo, 25% O and 25% Ca, and the highest one's 100% O.", "Where the gap without exact exchange is narrow or closed, as it is here, HSE06's electronic permittivity can be far off.", "The structure's symmetry forbids piezoelectricity.", "For comparison, the crystal was relaxed again and calculated wholly in PBEsol, with a U of 4.38 eV on Mo. Its volume there is 1.3% smaller. Its gap on the k-mesh is then 1.18 eV. That gives a mean electronic permittivity of 6.71 and a static one of 22.3, with the lowest vibration at 108 cm⁻¹. That relaxation, and any run in PBEsol with phonons or Berry phases, count in this record's times, but not in its values.", "The remaining notes are on the crystal's structure and ground state.", "The crystal's structure is within 0.1 Å of space group Pnma."]}, "run_times": {"this_property": ["r²SCAN+U finite-difference Γ-point phonons with their ground state (20 atoms, 96 k-points, spin-polarised): 53 min on 16 vCPUs (AMD EPYC).", "r²SCAN+U single point with Berry-phase polarisation, 31 runs (20 atoms, 245 k-points, spin-polarised): 2.5 to 7.0 min each on 16 vCPUs (AMD EPYC), summing to 2.2 h.", "HSE06 single point (20 atoms, 36 k-points, spin-polarised): 8.3 min on 16 vCPUs (AMD EPYC).", "HSE06 DFPT permittivity and Born charges with their ground state (20 atoms, 36 k-points, spin-polarised): 36 min on 32 vCPUs (AMD EPYC).", "PBEsol+U single point, 4 runs (20 atoms, spin-polarised): from 11 s (24 k-points, light settings) to 19 s (36 k-points) on 4 vCPUs (AMD EPYC), summing to 59 s.", "PBEsol+U search for the lowest filling of the orbitals, 2 runs (20 atoms, 12 k-points, spin-polarised, light settings): 10 to 42 s each on 4 vCPUs (AMD EPYC).", "PBEsol+U relaxation, 2 runs (20 atoms, spin-polarised): 22 s (36 k-points, 9 steps) and 23 s (160 k-points, 2 steps) on 16 vCPUs (AMD EPYC).", "PBEsol+U single point with band energies, 2 runs (20 atoms, 160 k-points, spin-polarised): 23 s (bands at 67 k-points) and 39 s (bands at 152 k-points) on 16 vCPUs (AMD EPYC).", "PBEsol+U DFPT Γ-point phonons, permittivity and Born charges with their ground state (20 atoms, 96 k-points, 384-point k-mesh for the field's response in a reduced basis, spin-polarised): 21 min on 32 vCPUs (AMD EPYC).", "Together these used 83 vCPU-hours."]}}